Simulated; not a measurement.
{"material": "GaN/Al₀.₂₅Ga₀.₇₅N on In₀.₁₂₅Al₀.₈₇₅N(10−10)", "family": "junctions of wurtzite nitrides and oxides", "design": {"substrate": "In0.125Al0.875N", "face": "10-10", "first": "GaN", "second": "Al0.25Ga0.75N"}, "junction": "GaN/Al₀.₂₅Ga₀.₇₅N on In₀.₁₂₅Al₀.₈₇₅N(10−10)", "substrate": "In0.125Al0.875N", "face": "10-10", "method": "VASP. Each layer is strained to the substrate's lattice and relaxed in r²SCAN+rVV10. Its band edges are HSE06's, plus the shift that spin–orbit coupling gives the valence edge in r²SCAN. A superlattice of the two, relaxed in r²SCAN, lines them up. An alloy's conduction edge is the centre of its lowest unfolded valley.", "check_against_measurements": {"summary": "Against ten measured wurtzite junctions, all with GaN or ZnO as one side, changes in the barrier for holes were worse than predicting none. That comes from ScAlN on GaN, which missed a second-hand value (Jin et al., 2020, as quoted by Lonergan et al., 2026) by 0.79 eV. Our DFT code gives the same barrier within 0.01, and the cause is unchecked. Scandium was left out of these rules after that was seen. The other nine missed by 0.07 on average, where their measured barriers average only 0.11 and none is over 0.25, so they miss the bar too. Of four barriers for electrons, two came out at about half the measured value, and one at over twice it. Larger barriers are unchecked, and the gaps weren't scored.", "properties": {"barrier for electrons": {"bar": "missed, with only four measured junctions against the six needed, which were 0.18 eV off on barriers that average 0.33", "least_change_taken_as_resolved": "0.35 eV"}, "barrier for holes": {"bar": "missed, with an error in a change of 0.25 eV, or 0.09 without one junction with scandium, where predicting no change has 0.17 and the bar is half of that", "least_change_taken_as_resolved": "0.35 eV"}}, "failed": {"barrier for holes, counting one junction with scandium, which was then left out of the family": "an error in a change of 0.25 eV, against a bar of 0.09 and 0.17 for predicting no change"}}, "limits": "The atoms are at rest and the interfaces abrupt. Each layer is taken as coherent and uniform, whether or not it could be grown so. This method's gaps are mostly too small, by up to about 0.3 eV in cubic III–V compounds, 0.5 in cubic II–VI ones and 0.9 in ZnO, so it can close a narrow gap that is really open. An alloy's small cell can split its top valence bands without any strain, which lifts its valence edge. The small cell also mixes the valleys, so the conduction edge can lie 0.3 eV above the cell's lowest level, and is then uncertain by about 0.1.", "definition": "A barrier is the step in energy that a carrier meets in passing from the first layer into the second, as the mean of the superlattice's two interfaces. For electrons it is the second layer's conduction edge less the first's, and for holes the first layer's valence edge less the second's.", "barriers_eV": {"HSE06": {"electrons": 0.254, "holes": 0.221}, "HSE06 with spin–orbit coupling": {"electrons": 0.254, "holes": 0.22}}, "alignment_as_calculated": "of type I, with both carriers in the first layer, though its smaller barrier is near enough to zero for the method's error to change the type", "first_layer": {"material": "GaN", "cell": "four atoms", "unstrained_a_by_Vegards_law_A": 3.182, "mean_strain_in_plane_percent": -1.53, "strain_along_growth_axis_percent": 0.96, "mean_tensile_stress_in_plane_GPa": -6.6, "mean_bond_lengths_A": {"Ga–N": 1.934}, "band_gap_eV": {"HSE06": 3.362, "HSE06 with spin–orbit coupling": 3.362}, "HSE06_valleys_above_conduction_edge_eV": {"Γ": [-0.0], "U": [2.11, 2.21, 2.11], "M": [2.73, 3.07, 2.73], "K": [3.1]}, "r2SCAN_splitting_of_top_two_valence_bands_eV": 0.047, "structure_before_relaxing": {"cell_A": [[5.063, 0.0, 0.0], [0.0, 3.157, 0.0], [0.0, -1.578, 2.781]], "symbols": ["Ga", "N", "Ga", "N"], "positions_A": [[1.266, 0.0, 1.854], [3.164, 0.0, 1.854], [3.797, 1.578, 0.927], [0.633, 1.578, 0.927]]}, "structure_after_relaxing": {"cell_A": [[5.063, 0.0, 0.0], [0.0, 3.157, 0.0], [0.0, -1.578, 2.782]], "symbols": ["Ga", "N", "Ga", "N"], "positions_A": [[1.251, 0.0, 1.859], [3.179, 0.0, 1.864], [3.782, 1.578, 0.923], [0.648, 1.578, 0.918]]}}, "second_layer": {"material": "Al0.25Ga0.75N", "cell": "one special quasirandom structure of 32 atoms", "unstrained_a_by_Vegards_law_A": 3.162, "mean_strain_in_plane_percent": -0.71, "strain_along_growth_axis_percent": 0.39, "mean_tensile_stress_in_plane_GPa": -3.4, "mean_bond_lengths_A": {"Al–N": 1.888, "Ga–N": 1.939}, "band_gap_eV": {"HSE06": 3.837, "HSE06 with spin–orbit coupling": 3.836}, "HSE06_valleys_above_conduction_edge_eV": {"Γ": [0.0], "U": [1.8, 1.82, 1.8], "M": [2.52, 2.58, 2.49], "K": [2.53]}, "r2SCAN_splitting_of_top_two_valence_bands_by_strain_and_the_cells_low_symmetry_eV": 0.068, "structure_before_relaxing": {"cell_A": [[10.126, 0.0, 0.0], [0.0, 6.314, 0.0], [0.0, -3.157, 5.5]], "symbols": ["Al", "N", "Ga", "N", "Ga", "N", "Al", "N", "Ga", "N", "Ga", "N", "Ga", "N", "Ga", "N", "Ga", "N", "Ga", "N", "Ga", "N", "Ga", "N", "Al", "N", "Ga", "N", "Al", "N", "Ga", "N"], "positions_A": [[1.266, 0.0, 1.833], [3.164, 0.0, 1.833], [3.797, 1.578, 0.917], [0.633, 1.578, 0.917], [1.266, -1.578, 4.584], [3.164, -1.578, 4.584], [3.797, 0.0, 3.667], [0.633, 0.0, 3.667], [1.266, 3.157, 1.833], [3.164, 3.157, 1.833], [3.797, 4.736, 0.917], [0.633, 4.736, 0.917], [1.266, 1.578, 4.584], [3.164, 1.578, 4.584], [3.797, 3.157, 3.667], [0.633, 3.157, 3.667], [6.329, 0.0, 1.833], [8.227, 0.0, 1.833], [8.86, 1.578, 0.917], [5.696, 1.578, 0.917], [6.329, -1.578, 4.584], [8.227, -1.578, 4.584], [8.86, 0.0, 3.667], [5.696, 0.0, 3.667], [6.329, 3.157, 1.833], [8.227, 3.157, 1.833], [8.86, 4.736, 0.917], [5.696, 4.736, 0.917], [6.329, 1.578, 4.584], [8.227, 1.578, 4.584], [8.86, 3.157, 3.667], [5.696, 3.157, 3.667]]}, "structure_after_relaxing": {"cell_A": [[10.126, 0.0, 0.0], [0.0, 6.314, 0.0], [0.0, -3.157, 5.498]], "symbols": ["Al", "N", "Ga", "N", "Ga", "N", "Al", "N", "Ga", "N", "Ga", "N", "Ga", "N", "Ga", "N", "Ga", "N", "Ga", "N", "Ga", "N", "Ga", "N", "Al", "N", "Ga", "N", "Al", "N", "Ga", "N"], "positions_A": [[1.261, -0.002, 1.835], [3.151, -0.004, 1.876], [3.784, 1.573, 0.92], [0.669, 1.543, 0.933], [1.262, -1.577, 4.581], [3.207, -1.548, 4.563], [3.783, 0.001, 3.66], [0.663, 0.002, 3.623], [1.251, 3.159, 1.834], [3.18, 3.159, 1.838], [3.795, 4.739, 0.917], [0.659, 4.771, 0.93], [1.264, 1.576, 4.583], [3.202, 1.546, 4.566], [3.807, 3.154, 3.664], [0.637, 3.154, 3.665], [6.306, -0.0, 1.84], [8.235, -0.0, 1.838], [8.849, 1.581, 0.919], [5.72, 1.612, 0.935], [6.304, -1.57, 4.581], [8.24, -1.573, 4.586], [8.851, 0.007, 3.665], [5.665, 0.036, 3.68], [6.312, 3.159, 1.832], [8.194, 3.157, 1.832], [8.839, 4.734, 0.911], [5.741, 4.703, 0.894], [6.299, 1.573, 4.581], [8.183, 1.573, 4.585], [8.825, 3.15, 3.663], [5.751, 3.123, 3.641]]}}, "superlattice_before_relaxing": {"cell_A": [[10.126, 0.0, 0.0], [0.0, 6.314, 0.0], [0.0, 0.0, 22.125]], "symbols": ["Ga", "N", "Ga", "N", "Ga", "N", "Ga", "N", "Ga", "N", "Ga", "N", "Ga", "N", "Ga", "N", "Ga", "N", "Ga", "N", "Ga", "N", "Ga", "N", "Ga", "N", "Ga", "N", "Ga", "N", "Ga", "N", "Ga", "N", "Ga", "N", "Ga", "N", "Ga", "N", "Ga", "N", "Ga", "N", "Ga", "N", "Ga", "N", "Ga", "N", "Ga", "N", "Ga", "N", "Ga", "N", "Ga", "N", "Ga", "N", "Ga", "N", "Ga", "N", "Al", "N", "Ga", "N", "Ga", "N", "Al", "N", "Ga", "N", "Ga", "N", "Ga", "N", "Ga", "N", "Ga", "N", "Ga", "N", "Ga", "N", "Ga", "N", "Al", "N", "Ga", "N", "Al", "N", "Ga", "N", "Al", "N", "Ga", "N", "Ga", "N", "Al", "N", "Ga", "N", "Ga", "N", "Ga", "N", "Ga", "N", "Ga", "N", "Ga", "N", "Ga", "N", "Ga", "N", "Al", "N", "Ga", "N", "Al", "N", "Ga", "N"], "positions_A": [[1.251, 0.0, 1.859], [3.179, -0.0, 1.864], [3.782, 1.578, 0.923], [0.648, 1.578, 0.918], [1.251, 4.736, 4.641], [3.179, 4.736, 4.646], [3.782, 0.0, 3.705], [0.648, 0.0, 3.7], [1.251, 3.157, 7.423], [3.179, 3.157, 7.428], [3.782, 4.736, 6.487], [0.648, 4.736, 6.483], [1.251, 1.578, 10.205], [3.179, 1.578, 10.21], [3.782, 3.157, 9.269], [0.648, 3.157, 9.265], [1.251, 3.157, 1.859], [3.179, 3.157, 1.864], [3.782, 4.736, 0.923], [0.648, 4.736, 0.918], [1.251, 1.578, 4.641], [3.179, 1.578, 4.646], [3.782, 3.157, 3.705], [0.648, 3.157, 3.7], [1.251, 0.0, 7.423], [3.179, 0.0, 7.428], [3.782, 1.578, 6.487], [0.648, 1.578, 6.483], [1.251, 4.736, 10.205], [3.179, 4.736, 10.21], [3.782, -0.0, 9.269], [0.648, -0.0, 9.265], [6.314, 0.0, 1.859], [8.242, -0.0, 1.864], [8.845, 1.578, 0.923], [5.711, 1.578, 0.918], [6.314, 4.736, 4.641], [8.242, 4.736, 4.646], [8.845, 0.0, 3.705], [5.711, 0.0, 3.7], [6.314, 3.157, 7.423], [8.242, 3.157, 7.428], [8.845, 4.736, 6.487], [5.711, 4.736, 6.483], [6.314, 1.578, 10.205], [8.242, 1.578, 10.21], [8.845, 3.157, 9.269], [5.711, 3.157, 9.265], [6.314, 3.157, 1.859], [8.242, 3.157, 1.864], [8.845, 4.736, 0.923], [5.711, 4.736, 0.918], [6.314, 1.578, 4.641], [8.242, 1.578, 4.646], [8.845, 3.157, 3.705], [5.711, 3.157, 3.7], [6.314, 0.0, 7.423], [8.242, 0.0, 7.428], [8.845, 1.578, 6.487], [5.711, 1.578, 6.483], [6.314, 4.736, 10.205], [8.242, 4.736, 10.21], [8.845, -0.0, 9.269], [5.711, -0.0, 9.265], [1.261, 6.312, 12.963], [3.151, 6.31, 13.004], [3.784, 1.573, 12.048], [0.669, 1.543, 12.061], [1.262, 4.737, 15.709], [3.207, 4.766, 15.692], [3.783, 0.001, 14.788], [0.663, 0.002, 14.751], [1.251, 3.159, 12.962], [3.18, 3.159, 12.966], [3.795, 4.739, 12.045], [0.659, 4.771, 12.059], [1.264, 1.576, 15.712], [3.202, 1.546, 15.694], [3.807, 3.154, 14.792], [0.637, 3.154, 14.794], [6.306, 6.314, 12.968], [8.235, 6.314, 12.966], [8.849, 1.581, 12.048], [5.72, 1.612, 12.064], [6.304, 4.744, 15.709], [8.24, 4.741, 15.714], [8.851, 0.007, 14.793], [5.665, 0.036, 14.809], [6.312, 3.159, 12.96], [8.194, 3.157, 12.96], [8.839, 4.734, 12.039], [5.741, 4.703, 12.023], [6.299, 1.573, 15.709], [8.183, 1.573, 15.713], [8.825, 3.15, 14.791], [5.751, 3.123, 14.77], [1.261, 3.155, 18.462], [3.151, 3.153, 18.502], [3.784, 4.73, 17.546], [0.669, 4.7, 17.56], [1.262, 1.58, 21.207], [3.207, 1.609, 21.19], [3.783, 3.158, 20.286], [0.663, 3.159, 20.249], [1.251, 0.002, 18.46], [3.18, 0.002, 18.464], [3.795, 1.582, 17.543], [0.659, 1.614, 17.557], [1.264, 4.733, 21.21], [3.202, 4.703, 21.193], [3.807, 6.311, 20.291], [0.637, 6.311, 20.292], [6.306, 3.157, 18.467], [8.235, 3.157, 18.465], [8.849, 4.738, 17.546], [5.72, 4.769, 17.562], [6.304, 1.587, 21.207], [8.24, 1.584, 21.212], [8.851, 3.164, 20.292], [5.665, 3.193, 20.307], [6.312, 0.002, 18.459], [8.194, 0.0, 18.458], [8.839, 1.577, 17.537], [5.741, 1.546, 17.521], [6.299, 4.73, 21.207], [8.183, 4.73, 21.212], [8.825, 6.307, 20.29], [5.751, 6.28, 20.268]]}, "superlattice_after_relaxing": {"cell_A": [[10.126, 0.0, 0.0], [0.0, 6.314, 0.0], [0.0, 0.0, 22.125]], "symbols": ["Ga", "N", "Ga", "N", "Ga", "N", "Ga", "N", "Ga", "N", "Ga", "N", "Ga", "N", "Ga", "N", "Ga", "N", "Ga", "N", "Ga", "N", "Ga", "N", "Ga", "N", "Ga", "N", "Ga", "N", "Ga", "N", "Ga", "N", "Ga", "N", "Ga", "N", "Ga", "N", "Ga", "N", "Ga", "N", "Ga", "N", "Ga", "N", "Ga", "N", "Ga", "N", "Ga", "N", "Ga", "N", "Ga", "N", "Ga", "N", "Ga", "N", "Ga", "N", "Al", "N", "Ga", "N", "Ga", "N", "Al", "N", "Ga", "N", "Ga", "N", "Ga", "N", "Ga", "N", "Ga", "N", "Ga", "N", "Ga", "N", "Ga", "N", "Al", "N", "Ga", "N", "Al", "N", "Ga", "N", "Al", "N", "Ga", "N", "Ga", "N", "Al", "N", "Ga", "N", "Ga", "N", "Ga", "N", "Ga", "N", "Ga", "N", "Ga", "N", "Ga", "N", "Ga", "N", "Al", "N", "Ga", "N", "Al", "N", "Ga", "N"], "positions_A": [[1.251, -0.003, 1.853], [3.183, -0.004, 1.853], [3.783, 1.582, 0.922], [0.655, 1.581, 0.919], [1.254, 4.735, 4.641], [3.184, 4.736, 4.644], [3.784, -0.001, 3.699], [0.654, -0.001, 3.698], [1.253, 3.157, 7.425], [3.183, 3.157, 7.429], [3.785, 4.735, 6.487], [0.652, 4.735, 6.483], [1.251, 1.574, 10.207], [3.183, 1.576, 10.208], [3.784, 3.157, 9.272], [0.653, 3.158, 9.272], [1.253, 3.16, 1.86], [3.184, 3.16, 1.864], [3.794, 4.731, 0.916], [0.644, 4.732, 0.914], [1.254, 1.578, 4.639], [3.185, 1.577, 4.643], [3.786, 3.158, 3.705], [0.652, 3.157, 3.701], [1.254, 0.0, 7.421], [3.184, 0.0, 7.426], [3.786, 1.579, 6.486], [0.652, 1.579, 6.482], [1.252, 4.74, 10.208], [3.184, 4.738, 10.21], [3.785, 0.0, 9.267], [0.651, -0.0, 9.26], [6.316, -0.006, 1.847], [8.247, -0.001, 1.866], [8.847, 1.579, 0.932], [5.711, 1.576, 0.921], [6.317, 4.736, 4.638], [8.246, 4.736, 4.646], [8.849, -0.001, 3.706], [5.714, -0.003, 3.692], [6.316, 3.157, 7.422], [8.246, 3.157, 7.425], [8.848, 4.736, 6.487], [5.715, 4.736, 6.482], [6.315, 1.582, 10.209], [8.247, 1.578, 10.201], [8.847, 3.158, 9.266], [5.714, 3.158, 9.264], [6.314, 3.163, 1.846], [8.245, 3.157, 1.869], [8.836, 4.734, 0.921], [5.729, 4.737, 0.869], [6.316, 1.578, 4.632], [8.246, 1.578, 4.645], [8.847, 3.157, 3.707], [5.715, 3.16, 3.692], [6.315, 0.0, 7.425], [8.245, 0.0, 7.425], [8.847, 1.578, 6.486], [5.715, 1.578, 6.479], [6.314, 4.733, 10.215], [8.246, 4.736, 10.203], [8.846, -0.0, 9.265], [5.715, -0.0, 9.272], [1.26, 6.315, 12.968], [3.147, 6.315, 13.015], [3.782, 1.571, 12.05], [0.662, 1.54, 12.06], [1.259, 4.737, 15.709], [3.204, 4.766, 15.694], [3.781, 0.003, 14.794], [0.659, 0.003, 14.753], [1.249, 3.157, 12.959], [3.176, 3.157, 12.966], [3.783, 4.744, 12.053], [0.663, 4.775, 12.062], [1.261, 1.577, 15.712], [3.198, 1.547, 15.698], [3.803, 3.154, 14.794], [0.634, 3.154, 14.792], [6.302, 6.32, 12.978], [8.231, 6.315, 12.964], [8.847, 1.579, 12.04], [5.72, 1.615, 12.06], [6.301, 4.743, 15.711], [8.238, 4.741, 15.714], [8.848, 0.007, 14.793], [5.662, 0.039, 14.817], [6.311, 3.154, 12.971], [8.192, 3.157, 12.955], [8.847, 4.736, 12.043], [5.722, 4.702, 12.072], [6.297, 1.573, 15.715], [8.18, 1.573, 15.714], [8.823, 3.15, 14.79], [5.748, 3.12, 14.776], [1.259, 3.155, 18.459], [3.149, 3.153, 18.503], [3.781, 4.731, 17.549], [0.666, 4.7, 17.559], [1.26, 1.584, 21.204], [3.203, 1.612, 21.191], [3.78, 3.159, 20.286], [0.659, 3.158, 20.241], [1.248, 0.002, 18.462], [3.176, 0.002, 18.467], [3.792, 1.582, 17.546], [0.656, 1.614, 17.557], [1.261, 4.729, 21.205], [3.197, 4.7, 21.193], [3.803, 6.311, 20.295], [0.634, 6.312, 20.295], [6.302, 3.156, 18.468], [8.231, 3.157, 18.468], [8.847, 4.737, 17.548], [5.718, 4.769, 17.563], [6.302, 1.582, 21.202], [8.236, 1.584, 21.222], [8.848, 3.162, 20.296], [5.662, 3.192, 20.308], [6.31, 0.002, 18.457], [8.192, 0.0, 18.462], [8.836, 1.577, 17.54], [5.738, 1.546, 17.524], [6.298, 4.732, 21.197], [8.179, 4.728, 21.219], [8.822, 6.308, 20.296], [5.747, 6.279, 20.26]]}, "run_times": ["r²SCAN+rVV10 relaxation of a strained layer in VASP, 2 runs (4 to 32 atoms): 102 to 1,149 s each on 16 vCPUs (AMD EPYC, Intel Xeon).", "r²SCAN and HSE06 levels of a strained layer in VASP, 2 runs (4 to 32 atoms): 530 to 1,908 s each on 16 vCPUs (AMD EPYC, Intel Xeon).", "r²SCAN levels of a strained layer, without and with spin–orbit coupling, in VASP, 2 runs (4 to 32 atoms): 55 to 752 s each on 16 vCPUs (AMD EPYC).", "r²SCAN relaxation of the superlattice in VASP (128 atoms): 2,295 s on 60 vCPUs (Intel Xeon)."]}